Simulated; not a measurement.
{"formula": "LiSr3SbO6", "space_group": "R-3c", "property": "surface energy and band edges", "of": {"face": "(1 1 -2 0)", "termination": "2 Sr, with 2 O at 0.12 Å beneath it as cut"}, "method": {"name": "r²SCAN on a slab, with HSE06 for the band edges that are marked so", "program": "dft", "known_error": "In our tests on ten faces, ionisation energies were on average 0.4 eV off in HSE06 and 0.8 in r²SCAN, and up to 1.1 and 1.7 too low (MgO), and seven faces' affinities 0.3 and 0.4 eV off on average, and up to 0.9 and 1.2; the surface energy is untested."}, "notes": ["The band edges are the crystal's own, and leave out the face's states in the gap.", "The cut breaks 25.3 Sr–O (2.46 to 2.88 Å) bonds per nm², for the two new faces together.", "The slab is bare and stoichiometric. A learned potential (PET-OMat) chose its cut and starting positions, from which r²SCAN relaxed it, with its middle held. A reconstruction may have been missed.", "The values leave out spin–orbit coupling.", "The remaining notes are on the crystal's structure and ground state.", "The gap in r²SCAN is typically 20 to 30% too narrow, by our tests."], "caution": "Some of these results are doubtful; see the notes after them.", "structure": {"cell": {"a": 9.785, "c": 11.204}, "sites": [["Li", "6a", 0, 0, 0.25], ["Sr", "18e", 0.3517, 0, 0.25], ["Sb", "6b", 0, 0, 0], ["O", "36f", 0.0236, 0.1757, 0.3953]], "relaxed_in": "r²SCAN", "starting_structure": "a calculated one from the Materials Project", "slab": {"atoms": 110, "thickness_A": 24.5, "surface_cell": {"a": 6.77, "b": 9.37, "gamma": 93.6}}}, "values": {"surface_energy_J_per_m2": 1.07, "ionisation_energy_eV": 3.9, "electron_affinity_eV": -0.16, "ionisation_energy_hse06_eV": 4.6, "electron_affinity_hse06_eV": -0.46, "gap_at_face_eV": 3.12, "empty_surface_states_below_conduction_bottom_eV": 0.94, "tensile_surface_stress_averaged_over_directions_N_per_m": 0.7, "outer_atoms_move_out_from_slab_middle_A": {"Sr": -0.19}}, "ground_state": {"method": "r²SCAN", "program": "dft", "energy_above_hull_meV_per_atom": 0, "magnetic_order": "none"}, "notes_on_the_results": {"notes": ["The lowest of the face's empty states lies only 0.79 eV under the vacuum level, and so may reach well outside the face."]}, "run_times": {"this_property": ["The learned potential PET-OMat, first guess at the structure, which DFT may not use (22 atoms): 13 s on 4 vCPUs (AMD EPYC).", "The learned potential PET-OMat, screening and relaxations of candidate slabs, 3 runs (at most 128 atoms): from 70 s (1 face) to 7.0 min (12 faces) on 16 vCPUs (Intel Xeon), summing to 12 min.", "r²SCAN relaxation in a fixed cell, 5 runs (cell with vacuum): from 59 s (66 atoms, 6 k-points, 8 steps) to 91 s (110 atoms, 6 k-points, 5 steps) on 16 vCPUs (Intel Xeon), summing to 5.6 min.", "r²SCAN single point, 11 runs: from 20 s (44 atoms, 36 k-points) to 4.2 min (66 atoms, 64 k-points, cell with vacuum) on 16 vCPUs (Intel Xeon), summing to 14 min.", "r²SCAN single point, 3 runs (22 atoms): from 17 s (36 k-points) to 27 s (54 k-points) on 4 vCPUs (Intel Xeon), summing to 66 s.", "r²SCAN single point with band energies, 2 runs (110 atoms, 9 k-points, bands at 17 k-points, cell with vacuum): 2.4 to 3.0 min each on 16 vCPUs (Intel Xeon).", "r²SCAN single point with band energies (22 atoms, 3×3×3 k-mesh, bands at 1 k-point): 11 s on 4 vCPUs (Intel Xeon).", "HSE06 single point with band energies (22 atoms, 3×3×3 k-mesh, bands at 2 k-points): 42 s on 16 vCPUs (Intel Xeon).", "HSE06 single point, 2 runs (66 atoms, 4 k-points, cell with vacuum): 1.8 to 2.0 min each on 16 vCPUs (Intel Xeon).", "Together these used 11 vCPU-hours.", "These runs were for 4 cuts of its faces together."]}}